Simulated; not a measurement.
{"formula": "Fe4RhPd5", "space_group": "C2/m", "property": "Bader charges", "method": {"name": "r²SCAN, with Bader's analysis of the density", "program": "our DFT code", "known_error": "In our tests on over 100 crystals, our DFT code's and VASP's mean charges of an element differed by 0.01 e in the median, and by about 0.3 e at most, in perchlorates, where our DFT code's match a calculation with all the electrons."}, "notes": ["Sites are numbered by element in the order of the structure's list, and are given only where an element's atoms differ by 0.05 e or more.", "A Bader charge is not an oxidation state: in a salt it's usually smaller, and in an alloy it also counts how the atoms share the space.", "Our own script averages the atoms' charges, and gives any maximum of the density on a bond between two like atoms of a non-metal or metalloid to those atoms.", "Electrons between the atoms, as in an electride, count as an atom's unless the density has a maximum there.", "The remaining notes are on the crystal's structure and ground state.", "r²SCAN puts the magnetic metals Cr, Fe and Co too low in energy beside many of their compounds, so one that has been made can seem unstable, most of all where that element is among its competing phases.", "r²SCAN can give a metal moments that are too large, or that the real one lacks, and can choose the wrong order."], "caution": "The crystal's structure or ground state is in some doubt; see the notes after the results.", "values": {"mean_charges_e": {"Fe": 0.67, "Rh": -0.44, "Pd": -0.45}, "charges_of_unlike_sites_e": {"Fe1": 0.63, "Fe2": 0.71, "Pd1": -0.31, "Pd2": -0.5, "Pd3": -0.47}, "mean_basin_volumes_Å3": {"Fe": 10.9, "Rh": 16.1, "Pd": 15.9}}, "structure": {"cell": {"a": 13.819, "b": 3.843, "c": 5.423, "beta": 104.62}, "sites": [["Fe", "4i", 0.1984, 0, 0.1006], ["Fe", "4i", 0.4043, 0, 0.6989], ["Rh", "2a", 0, 0, 0], ["Pd", "2c", 0, 0, 0.5], ["Pd", "4i", 0.2041, 0, 0.6051], ["Pd", "4i", 0.3945, 0, 0.1872]], "relaxed_in": "r²SCAN", "starting_structure": "a calculated one from the Alexandria database"}, "ground_state": {"method": "r²SCAN", "program": "our DFT code", "energy_above_hull_meV_per_atom": 53, "magnetic_order": "ferromagnetic"}, "notes_on_the_results": {"notes": ["The remaining notes are on the crystal's structure and ground state.", "The ground state leaves out spin–orbit coupling, which is strong on Rh, and can change or remove the moments, and with them the order and any gap."]}, "run_times": {"this_property": ["Our DFT code, r²SCAN single point with Bader charges (10 atoms, 720 k-points, spin-polarised): 94 s on 16 vCPUs (AMD EPYC)."]}}